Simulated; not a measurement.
{"step": "Si2* → 2 Si*", "face": "CoSi₂(111)", "about": "Part of a survey of atoms and small clusters of C, B, Si and P, some with N or O, which a precursor or co-reactant might leave in the thermal atomic layer deposition of CoSi2 on itself. The slab was cut from the crystal at rev-vdW-DF2's lattice (a = 5.349 Å), and is 10.7 Å thick, with its lowest 50% of atoms held and Si outermost. In rev-vdW-DF2 it had the lowest surface energy of 18 endings of 9 low-index faces that aren't polar, each in its smallest cell, at chemical potentials midway between those of the film's equilibria with its two neighbouring solids. In rev-vdW-DF2's tests of this slab with Cl, CO and an adatom, a finer k-mesh than the energies' moved an energy of adsorption by up to 0.02 eV (1.6%), a wider cell (where the site was the same) by 0.01 eV (1.2%), and more held layers by 0.09 eV (7.5%), where the percentages are of those energies' mean size.", "method": "Plane-wave PAW DFT in our DFT code. rev-vdW-DF2 made the structures and vibrations, from starts that learned potentials proposed, and r²SCAN+rVV10, optB88-vdW and RPBE are single points on those structures. optB88-vdW is close kin to rev-vdW-DF2, so their agreement shows little, and RPBE has no dispersion, so it binds large fragments too weakly. A star marks what is adsorbed. Each fragment is alone in its cell on a clean face, where a film that grows is crowded and rough. Energies are electronic, with no zero-point energy unless they say so. The slab is Co36Si72, with its lowest 54 atoms held, in a cell of 1.12 nm² by 25 Å, with a dipole correction. Its k-mesh is 2×2 shifted for structures and 3×3 shifted for energies, which are extrapolated from a Gaussian smearing of 0.2 eV. Each energy had a search for lower electronic states. rev-vdW-DF2's also tested for a magnet, and the other methods have spin only where it found one. Wavenumbers are with the slab held still, so by the reduced mass the stretch of a bond to one of its atoms is too low, by up to about half where that atom is much the lighter. Reactants and products are each at their lowest found, and apart, from runs that aren't among those timed here. Atoms count as bonded within 1.22 times the sum of their covalent radii plus 0.1 Å, and hollows of different stacking aren't told apart.", "search": "The learned potential PET-MAD began 18 scans and 40 guesses with the bonds half made, and refined the lowest, which it also tried at 24 other places. Another learned potential climbed from 32 copies of the lowest tops. DFT tried 1 of the lowest paths, and a lower one may exist. Moves between sites and conformers are taken to be faster than the step. One calculator jumped between all these structures, which is the likely cause of any warning on its trajectory's energy.", "known_errors": ["Against 15 barriers of small molecules on Ru, Rh, Ir and NiAl, derived from measurements (three are those of functionals that match molecular beams, one of them RPBE), the mean absolute error was 0.41 eV (46% of the mean size) in rev-vdW-DF2, 0.50 (55%) in r²SCAN+rVV10, 0.35 (39%) in optB88-vdW and 0.16 (18%) in RPBE. On average rev-vdW-DF2 put the 7 from the gas 0.56 eV (77%) too low, the 5 splittings on the surface 0.29 eV (31%) too low and the 3 recombinations 0.28 eV (22%) too high. In rev-vdW-DF2, 29 differences between them of over 0.2 eV (0.87 on average) were 58% off, and 86% had the right sign. So rev-vdW-DF2 missed our pass mark (0.2 eV and 25%, with differences under 50% off and 85% right in sign). RPBE met it. Trends between faces are barely tested. No measured case had a halogen, a precursor or a large ligand, or was on Mo or a silicide.", "No measured case had B, Si, P, a bare cluster or a C–C scission, and the error in an energy of formation grows with each atom.", "A random 162 steps were searched again on PET-MAD alone, about three times as hard and from another seed. In rev-vdW-DF2 its top was over 0.1 eV lower (about 14% of a typical barrier) in 24, and that much higher in 11. Only 10 of the lower ones were converged saddles that lead to the products, and those were at most 0.5 eV lower.", "As a test of the program alone, VASP made r²SCAN+rVV10 single points on the same structures for 1099 steps of smaller fragments without spin. Its barriers differed from our DFT code's by a mean 0.004 eV (0.6% of their mean size), and by at most 0.03."], "outcome": "The top is a saddle that was converged on DFT's forces, with a negative curvature along its mode. DFT relaxations from its two sides gave the structures before and after it. Those could stop at 0.05 eV/Å, so either may be a shelf and no true minimum.", "top_above_the_reactants_eV": {"rev-vdW-DF2": 0.23, "r²SCAN+rVV10": 0.3, "optB88-vdW": 0.24, "RPBE": 0.25, "range": "0.07 eV, 27% of their mean size (0.07 eV without RPBE)"}, "reaction_energy_eV": {"rev-vdW-DF2": -0.39, "r²SCAN+rVV10": -0.39, "optB88-vdW": -0.35, "RPBE": -0.49, "range": "0.14 eV, 35% of their mean size (0.04 eV without RPBE)", "signs": "agree"}, "rates": {"about": "By transition-state theory, at kT/h over the highest in free energy of the top and the two sides, with no tunnelling, diffusion or count of equivalent paths. Where two fragments meet, a constant is per site, and is to be multiplied by both coverages. The adsorbate's atoms vibrate harmonically on a rigid slab, with imaginary modes and those under 50 cm⁻¹ raised to that, which understates the entropy of what is loosely bound.", "°C": [200, 300, 400], "forward": {"rev-vdW-DF2_zero_point_change_to_the_top_eV": -0.02, "rev-vdW-DF2_prefactor_over_the_top_at_300_°C_per_s": "4.9e+12", "log10_rate_constant_per_s": {"rev-vdW-DF2": [10.4, 10.9, 11.1], "r²SCAN+rVV10": [9.7, 10.2, 10.6], "optB88-vdW": [10.3, 10.7, 11.0], "RPBE": [10.3, 10.7, 11.0], "range": [0.7, 0.7, 0.5], "range_without_RPBE": [0.7, 0.7, 0.5]}}, "backward": {"rev-vdW-DF2_zero_point_change_to_the_top_eV": 0.0, "rev-vdW-DF2_prefactor_over_the_top_at_300_°C_per_s": "2.7e+12", "log10_rate_constant_per_s": {"rev-vdW-DF2": [5.8, 7.0, 7.8], "r²SCAN+rVV10": [5.0, 6.3, 7.2], "optB88-vdW": [6.1, 7.2, 8.0], "RPBE": [4.7, 6.0, 7.0], "range": [1.4, 1.2, 1.0], "range_without_RPBE": [1.1, 0.9, 0.8]}}}, "in_rev-vdW-DF2": {"apart": {"Si2*": "Si to 2 Co and 4 Si; Si to 1 Co and 2 Si", "Si*": "Si to 3 Co and 4 Si"}, "along_the_path": {"before": {"eV_against_the_top_on_the_structures_mesh": -0.24, "parting_Si1–Si2_Å": 2.44, "bonded": "Si to 1 Co and 2 Si; Si to 2 Co and 4 Si"}, "top": {"eV_against_the_top_on_the_structures_mesh": 0.0, "parting_Si1–Si2_Å": 2.98, "bonded": "Si to 1 Co and 2 Si; Si to 3 Co and 4 Si"}, "after": {"eV_against_the_top_on_the_structures_mesh": -0.4, "parting_Si1–Si2_Å": 3.96, "bonded": "Si to 3 Co and 4 Si (×2)"}}, "at_the_top": {"bonds_to_the_slab_Å": {"Si1–Co(s)": [2.44], "Si1–Si(s)": [2.45, 2.47], "Si2–Si(s)": [2.56, 2.56, 2.58, 2.7], "Si2–Co(s)": [2.71, 2.71, 2.75]}, "bader_charge_e": 0.43, "bader_charges_e": {"Si1": 0.23, "Si2": 0.2}, "work_function_eV": {"clean": 5.15, "with_it": 4.93}, "d_band_centre_of_the_bonded_atoms_when_clean_eV": -1.26, "largest_move_of_a_slab_atom_Å": 0.16, "wavenumbers_cm-1": "84i 147 160 187 207 261", "structure_Å": "Si1 0.00 0.00 1.51; Si2 1.86 2.29 1.14; Co(s) 0.02 1.22 -0.60; Si(s) -1.97 0.12 0.02; Si(s) 1.90 0.00 -0.04; Si(s) 1.84 2.28 -1.56; Co(s) 3.67 1.24 -0.58; Co(s) 1.87 4.38 -0.58; Si(s) -0.12 3.43 -0.01; Si(s) 3.86 3.44 0.03"}}, "run_times": ["a search for a fragment's poses with the learned potential PET-MAD (110 atoms): 145 s on 16 vCPUs (AMD EPYC).", "a search for a step's saddles with the learned potential PET-MAD (110 atoms): 864 s on 16 vCPUs (Intel Xeon).", "rev-vdW-DF2 search for a saddle and its ends in our DFT code, with the learned potential PET-MAD choosing the steps (110 atoms): 768 s on 16 vCPUs (AMD EPYC).", "rev-vdW-DF2 relaxation of a slab in our DFT code (108 atoms): 32 s on 16 vCPUs (AMD EPYC).", "rev-vdW-DF2 single point on a slab in our DFT code, with a search for lower electronic states, 3 runs (108 to 110 atoms): 21 to 331 s each on 16 vCPUs (AMD EPYC).", "r²SCAN+rVV10 single point on a slab in our DFT code, with a search for lower electronic states, 2 runs (108 to 110 atoms): 135 to 185 s each on 16 vCPUs (AMD EPYC).", "optB88-vdW single point on a slab in our DFT code, with a search for lower electronic states, 2 runs (108 to 110 atoms): 38 to 43 s each on 16 vCPUs (AMD EPYC).", "RPBE single point on a slab in our DFT code, with a search for lower electronic states, 2 runs (108 to 110 atoms): 31 to 68 s each on 16 vCPUs (AMD EPYC, Intel Xeon).", "searches for saddles and their ends with a learned potential, and not DFT (110 atoms): 15 s on one shared H100.", "rev-vdW-DF2 force constants of an adsorbate by finite differences in our DFT code (110 atoms): 376 s on 16 vCPUs (Intel Xeon)."]}